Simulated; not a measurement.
{"what": "Modifying a surface, as before an etch: added O, on bare GaAs(110)", "coverage": "24 O atoms in the cell, which is 17.7 per nm², or 4 for each (1×1) cell of the unreconstructed face", "series": "The coverage changes, through 1, 3, 6, 12, 18, 24 and 36 in the cell.", "method": "Plane-wave PAW DFT in our DFT code, with a smooth cutoff centred on 570 eV, a Γ-centred 3×3 mesh, a dipole correction, and Gaussian smearing of 0.02 eV, extrapolated to zero. Slabs and gases were relaxed in r²SCAN+rVV10. RPBE, rev-vdW-DF2 and HSE06 are single points on the r²SCAN+rVV10 structures and lattice, and of those only rev-vdW-DF2 has dispersion. The cell keeps the untreated lattice, so a modified layer can be strained. Energies have no zero-point, thermal or spin–orbit terms, and none is a barrier. Each slab's energy had a search for lower electronic states, spin-polarised ones included (a lighter one in HSE06). Each gas is the lowest of a few shapes, in each functional's own lowest spin, which needn't be the measured ground state.", "starting_surface": "Ga₃₀As₃₀, over 135.3 Å². The slab was cut from the bulk crystal, with 5 atomic layers and a bare, relaxed back. The lowest 2 are held.", "search": "Basin hopping with short anneals, on the learned potentials PET-MAD-XS and PET-MAD-S (1.6), which have no spin, tried 16,878 structures, with the added atoms on the surface, in its bonds and beneath it. From the lowest, 400 more were tried on another learned potential. The lowest structures on like materials, at a lower coverage (repeated at other sites) and at a neighbouring coverage (after a further search) were also tried here, first on a learned potential. The surface's own atoms could move, but none was added or lost. A structure didn't count if a molecule had come off, if two like added atoms had bonded, if one lay among the held atoms, or if it stood over 6 Å above the starting top. DFT calculated 20 of them and relaxed 18, with PET-MAD-S choosing the optimiser's steps. The lowest in this cell needn't be the real surface's form, nor one that it can reach.", "known_errors": "This kind's check against measurements passed for structures, and missed for energies and levels. In r²SCAN+rVV10, 25 bond lengths of adatoms on metals, Si and Ge were off by a mean 1.3% (0.03 Å), and the commonest site was right in all 30 layers, though for I on Ni(100) the lowest structure was a rebuilt one, and not the measured overlayer. It overbound H, O, Cl and I on metals by a mean 12% of the bond to the free atom (0.41 eV in 14 cases, against a mark of 8%), and by 28% in the four with a halogen. On those 14, rev-vdW-DF2 erred by 12% and RPBE by 5%. They take the lowest calculated coverage, which can be below the measured one. In r²SCAN+rVV10, eight changes of a work function, ionisation energy or electron affinity were off by a mean 38% (0.51 eV, against a mark of 25%), and 11 of 12 measured signs were right. The largest error was 87% (2.6 eV), for O on diamond, where the search found a rebuilt layer that the real surface needn't have. No binding energy was checked on a semiconductor. Against nine measured enthalpies of reactions among main-group gases, the bare electronic energies were off by a mean 2% (0.16 eV) in r²SCAN+rVV10, 8% in RPBE, 5% in rev-vdW-DF2 and 2% in HSE06. Against four of tungsten's fluorides, which also lack spin–orbit coupling, r²SCAN+rVV10 overbound by a mean 7% (0.9 eV). Removal energies haven't been checked against measurements, and aren't etch rates. They can jump by several eV between coverages, with how well the hole heals. Of about 1,600 whose remaining atoms another calculation also reached, a fifth were over 10% lower with the rest in its lowest known form. RPBE's removal energies can be far below the others'. In one test each on Si, TiN and HfO₂, relaxing the slabs in RPBE at its own volume raised them by 1, 5 and 19% (up to 0.65 eV), which closed under a fifth of that difference. A second search, twice as hard and from another seed, ended over 0.05 eV a cell above or below the first in 3 of 78 plain overlayers, and in 33 of 76 rebuilt layers. Those 33 differed by a median 3% of the mean reaction energy (0.04 eV), and four by over 10%. On the same structures and one k-point, VASP differed from our DFT code by a mean 0.7% in both 173 reaction energies (0.01 eV) and 100 removal energies (0.03 eV). Lower structures can still have been missed. A rebuilt layer's shift of levels depends on the structure that its search ended in, which all the methods share. In 76 such layers a second search moved it by a mean 22% (0.24 eV) in r²SCAN+rVV10, and by up to 2 eV, with a change of sign. It moved 78 plain overlayers' shifts by a mean 4%, and seven of those by 0.05 to 0.5 eV.", "lowest_structure_in_r²SCAN+rVV10": "Back bonds broken in the cell: 32. Added atoms that lie beneath a neighbour: 18. Atoms other than H, N, O, S and halogens that lie over 1.2 Å from the starting places that they best match: 8 As (up to 3.4 Å; 3 lifted by over 1.5 Å, and at most 2.6) and 6 Ga (up to 2.9 Å; 2 lifted by over 1.5 Å, and at most 1.7). With so many moved, another matching of the atoms could give far fewer broken and new bonds. New bonds among the surface's own atoms: 6 As–As.", "reaction_energies_eV (negative is downhill)": [{"reaction": "1/2 O₂(g) → O(surface)", "mean_from_the_starting_surface": {"r²SCAN+rVV10": -2.49, "RPBE": -1.98, "rev-vdW-DF2": -2.38, "HSE06": -2.26}, "methods_on_its_sign": "they agree", "mean_from_18_to_24_in_the_cell": {"r²SCAN+rVV10": -2.29, "RPBE": -1.69, "rev-vdW-DF2": -2.17, "HSE06": -1.98}}, {"reaction": "O(g) → O(surface)", "mean_from_the_starting_surface": {"r²SCAN+rVV10": -5.32, "RPBE": -4.87, "rev-vdW-DF2": -5.46, "HSE06": -4.97}, "methods_on_its_sign": "they agree"}, {"reaction": "H₂O(g) → O(surface) + H₂(g)", "mean_from_the_starting_surface": {"r²SCAN+rVV10": -0.01, "RPBE": 0.38, "rev-vdW-DF2": 0.04, "HSE06": 0.36}, "methods_on_its_sign": "too near zero to tell"}], "taking_off_an_atom": {"about": "The energy to take one atom of the surface into the gas, alone or with ligands from within 5 Å. PET-MAD-S ranked up to 12 unlike atoms that have enough within that reach, mostly with only their own and the nearest others, and DFT relaxed what the easiest of those left behind. That had no further search, so each value is an upper bound on its reaction's energy in this cell. A lone atom was taken from a modified site. Bonds and moves are net changes, since a like atom can drop into the hole. Only these products were tried.", "from_this_surface": [{"leaves_as": "Ga(g)", "its_unpaired_electrons_in_r²SCAN+rVV10": 1, "energy_eV": {"r²SCAN+rVV10": 6.13, "RPBE": 5.61, "rev-vdW-DF2": 5.87, "HSE06": 5.74}, "methods_on_the_sign": "they agree", "bonds_cut": {"Ga–O": 4}, "net_bonds_gained_by_the_rest": {"As–O": 3, "As–As": -2}, "atoms_tried": 7, "largest_move_of_the_rest_Å": 1.87}, {"leaves_as": "GaO(g)", "its_unpaired_electrons_in_r²SCAN+rVV10": 1, "energy_eV": {"r²SCAN+rVV10": 6.46, "RPBE": 5.04, "rev-vdW-DF2": 5.63, "HSE06": 6.08}, "methods_on_the_sign": "they agree", "bonds_cut": {"Ga–O": 3, "As–O": 1}, "net_bonds_gained_by_the_rest": {"As–O": 3, "As–As": -3, "Ga–O": -1}, "its_ligands": "It had 1 of its 1 ligand already.", "atoms_tried": 7, "largest_move_of_the_rest_Å": 1.31}, {"leaves_as": "AsO(g)", "its_unpaired_electrons_in_r²SCAN+rVV10": 1, "energy_eV": {"r²SCAN+rVV10": 4.0, "RPBE": 2.55, "rev-vdW-DF2": 3.57, "HSE06": 3.55}, "methods_on_the_sign": "they agree", "bonds_cut": {"As–As": 2, "As–O": 2, "Ga–O": 1}, "net_bonds_gained_by_the_rest": {"As–O": 1}, "its_ligands": "It had 1 of its 1 ligand, but by the net change it left 1 of those behind, and took 1 from other atoms.", "atoms_tried": 6, "largest_move_of_the_rest_Å": 1.89, "doubts": ["Some of these results are doubtful; see the notes after them."], "notes_on_the_results": {"doubts": ["It has little or no gap in r²SCAN+rVV10, and the mesh was chosen for a slab with one."]}}], "from_the_starting_surface": [{"leaves_as": "Ga(g)", "its_unpaired_electrons_in_r²SCAN+rVV10": 1, "energy_eV": {"r²SCAN+rVV10": 5.01, "RPBE": 3.89, "rev-vdW-DF2": 4.36, "HSE06": 4.7}, "methods_on_the_sign": "they agree", "bonds_cut": {"As–Ga": 3}, "net_bonds_gained_by_the_rest": {"As–As": 1}, "atoms_tried": 2, "largest_move_of_the_rest_Å": 1.27}]}, "the_modified_layer": {"about": "All in r²SCAN+rVV10, as means over each group. For the surface's own atoms, two numbers are the values before and after the modification. Bonds are judged by distance. A back bond joins two of the starting surface's atoms, other than H and terminal groups, and counts as broken once it's 25% longer or another atom has gone into it. ICOHP (more negative for a stronger covalent bond, and not a bond energy) and the bond order ICOBI come from our DFT code's own, still provisional projection, and compare only between bonds of the same elements. Bader's charges are left out where their basins are in doubt. Löwdin's depend on the projection, and show only trends.", "added_atoms": [{"atoms": "8 O, bonded to 1 As and 1 Ga, with at least one of those over 0.6 Å above it", "height_over_those_Å": 0.08, "Bader_charge_e": -1.26, "Löwdin_charge_e": -0.73, "O–As": {"length_Å": 1.739, "range_Å": [1.72, 1.77], "ICOHP_eV": -8.0, "ICOBI": 0.94}, "O–Ga": {"length_Å": 1.855, "range_Å": [1.81, 1.93], "ICOHP_eV": -6.33, "ICOBI": 0.66}}, {"atoms": "5 O, bonded to 3 Ga, with at least one of those over 0.6 Å above it", "height_over_those_Å": -0.27, "Bader_charge_e": -1.31, "Löwdin_charge_e": -0.73, "O–Ga": {"length_Å": 1.907, "range_Å": [1.84, 2.06], "ICOHP_eV": -5.2, "ICOBI": 0.55}}, {"atoms": "4 O, bonded to 1 As and 1 Ga", "height_over_those_Å": 0.41, "Bader_charge_e": -1.25, "Löwdin_charge_e": -0.72, "O–Ga": {"length_Å": 1.833, "ICOHP_eV": -6.5, "ICOBI": 0.66}, "O–As": {"length_Å": 1.724, "ICOHP_eV": -8.38, "ICOBI": 0.97}}, {"atoms": "3 O, bonded to 1 As and 2 Ga, with at least one of those over 0.6 Å above it", "height_over_those_Å": 0.09, "Bader_charge_e": -1.27, "Löwdin_charge_e": -0.68, "O–Ga": {"length_Å": 1.959, "range_Å": [1.91, 2.09], "ICOHP_eV": -4.65, "ICOBI": 0.46}, "O–As": {"length_Å": 1.822, "range_Å": [1.76, 1.93], "ICOHP_eV": -6.5, "ICOBI": 0.77}}, {"atoms": "2 O, bonded to 3 Ga", "height_over_those_Å": -0.01, "Bader_charge_e": -1.33, "Löwdin_charge_e": -0.74, "O–Ga": {"length_Å": 1.88, "range_Å": [1.83, 1.92], "ICOHP_eV": -5.45, "ICOBI": 0.56}}, {"atoms": "1 O, bonded to 1 As and 3 Ga, with at least one of those over 0.6 Å above it", "height_over_those_Å": -0.08, "Bader_charge_e": -1.28, "Löwdin_charge_e": -0.67, "O–Ga": {"length_Å": 2.033, "range_Å": [1.94, 2.19], "ICOHP_eV": -3.96, "ICOBI": 0.41}, "O–As": {"length_Å": 2.028, "ICOHP_eV": -3.62, "ICOBI": 0.5}}, {"atoms": "1 O, bonded to 2 As and 1 Ga, with at least one of those over 0.6 Å above it", "height_over_those_Å": 0.03, "Bader_charge_e": -1.24, "Löwdin_charge_e": -0.7, "O–Ga": {"length_Å": 1.901, "ICOHP_eV": -5.63, "ICOBI": 0.56}, "O–As": {"length_Å": 1.973, "range_Å": [1.9, 2.05], "ICOHP_eV": -4.43, "ICOBI": 0.57}}], "lowest_and_highest_added_atom_over_the_starting_top_Å": [-3.02, 2.28], "mean_distance_to_the_nearest_like_added_atom_Å": {"O": 2.62}, "the_surface's_atoms": [{"atoms": "2 As, bonded to 1 O of the added atoms", "rise_Å": 0.38, "Bader_charge_e": [-0.76, 0.9], "change_of_Löwdin_charge_e": 0.76, "back_bonds_an_atom": {"before": 4.0, "kept": 0.0, "broken": 4.0, "new": {"As": 2.0}}}, {"atoms": "2 As, bonded to 2 O of the added atoms", "rise_Å": -0.12, "Bader_charge_e": [-0.63, 1.54], "change_of_Löwdin_charge_e": 1.27, "back_bonds_an_atom": {"before": 3.0, "kept": 0.0, "broken": 3.0, "new": {"As": 1.0}}}, {"atoms": "1 As, bonded to 3 O of the added atoms", "rise_Å": 0.93, "Bader_charge_e": [-0.63, 1.78], "change_of_Löwdin_charge_e": 1.44, "back_bonds_an_atom": {"before": 3.0, "kept": 0.0, "broken": 3.0}}, {"atoms": "3 lifted As, bonded to 3 O of the added atoms", "rise_Å": 2.19, "Bader_charge_e": [-0.63, 1.81], "change_of_Löwdin_charge_e": 1.43, "back_bonds_an_atom": {"before": 3.0, "kept": 0.0, "broken": 3.0}}, {"atoms": "4 Ga, bonded to 1 O of the added atoms", "rise_Å": -0.02, "Bader_charge_e": [0.73, 1.09], "change_of_Löwdin_charge_e": 0.32, "back_bonds_an_atom": {"before": 4.0, "kept": 3.0, "broken": 1.0}, "kept_back_bonds": {"to": "As", "length_Å": [2.459, 2.471], "ICOHP_eV": [-4.9, -4.88], "ICOBI": [0.798, 0.777]}}, {"atoms": "2 Ga, bonded to 2 O of the added atoms", "rise_Å": -0.49, "Bader_charge_e": [0.73, 1.29], "change_of_Löwdin_charge_e": 0.53, "back_bonds_an_atom": {"before": 4.0, "kept": 2.0, "broken": 2.0}, "kept_back_bonds": {"to": "As", "length_Å": [2.464, 2.406], "ICOHP_eV": [-4.86, -5.33], "ICOBI": [0.783, 0.818]}}, {"atoms": "2 Ga, bonded to 3 O of the added atoms", "rise_Å": 0.53, "Bader_charge_e": [0.68, 1.74], "change_of_Löwdin_charge_e": 0.67, "back_bonds_an_atom": {"before": 3.0, "kept": 1.0, "broken": 2.0}, "kept_back_bonds": {"to": "As", "length_Å": [2.413, 2.486], "ICOHP_eV": [-5.25, -4.66], "ICOBI": [0.842, 0.701]}}, {"atoms": "2 lifted Ga, bonded to 4 O of the added atoms", "rise_Å": 1.62, "Bader_charge_e": [0.68, 1.98], "change_of_Löwdin_charge_e": 0.86, "back_bonds_an_atom": {"before": 3.0, "kept": 0.0, "broken": 3.0}}, {"atoms": "3 Ga, bonded to 5 O of the added atoms", "rise_Å": 0.55, "Bader_charge_e": [0.69, 1.98], "change_of_Löwdin_charge_e": 0.89, "back_bonds_an_atom": {"before": 3.3, "kept": 0.0, "broken": 3.3}}, {"atoms": "1 Ga, bonded to 6 O of the added atoms", "rise_Å": 1.46, "Bader_charge_e": [0.73, 2.02], "change_of_Löwdin_charge_e": 0.99, "back_bonds_an_atom": {"before": 4.0, "kept": 0.0, "broken": 4.0}}], "broken_back_bonds_in_the_cell": 32}, "levels_eV": {"about": "The edges are the highest filled and lowest empty levels on the mesh, from the vacuum over the top face. The whole slab's are often states of its untreated back, so the upper half's take only levels with a third or more of their weight above about the starting slab's middle, and can jump by 1 eV or more as a level crosses that share. They are a thin slab's, which may be surface states, and aren't the bulk's ionisation energy or electron affinity.", "edges": {"r²SCAN+rVV10": {"before": {"whole_slab": [-5.17, -4.08], "upper_half": [-5.17, -4.08]}, "after": {"whole_slab": [-5.54, -4.17], "upper_half": [-5.94, -3.94]}}, "HSE06": {"before": {"whole_slab": [-5.33, -3.91], "upper_half": [-5.33, -3.91]}, "after": {"whole_slab": [-5.74, -4.0], "upper_half": [-6.17, -3.71]}}}, "rise_of_the_vacuum_level_over_the_held_atoms'_potential": {"r²SCAN+rVV10": 0.24, "RPBE": 0.24, "rev-vdW-DF2": 0.21, "HSE06": 0.28}}, "other_structures": {"others_that_r²SCAN+rVV10_relaxed_to_within_0.01_to_0.2_eV_a_cell": 4, "some_with_other_sites_or_bonds (which needn't be the next lowest)": [{"r²SCAN+rVV10_energy_above_this_one_eV_a_cell": 0.0, "added_atoms": "11 O bonded to 1 As and 2 Ga, with at least one of those over 0.6 Å above it; 7 O bonded to 1 As and 1 Ga; 3 O bonded to 3 Ga, with at least one of those over 0.6 Å above it; 2 O bonded to 1 As and 1 Ga, with at least one of those over 0.6 Å above it; 1 O bonded to 2 Ga, with at least one of those over 0.6 Å above it. Broken bonds of the surface's own: 30. New ones: 4."}]}, "structure": {"about": "Relaxed in r²SCAN+rVV10, in Cartesian Å, and without its 24 deepest atoms.", "cell": [[11.98, 0.0, 0.0], [0.0, 11.295, 0.0], [0.0, 0.0, 28.0]], "added": ["O 5.65 1.31 12.74", "O 5.54 3.95 12.01", "O 6.55 9.66 11.93", "O 3.34 2.25 11.85", "O 5.06 7.09 11.75", "O 0.98 4.03 11.69", "O 3.94 9.50 11.63", "O 7.84 6.00 11.36", "O 0.62 9.54 11.35", "O 0.60 1.41 11.13", "O 7.92 0.92 11.06", "O 0.40 6.92 10.63", "O 2.89 5.56 10.06", "O 5.18 0.20 10.00", "O 2.66 0.00 9.90", "O 2.63 8.30 9.72", "O 9.42 7.29 9.60", "O 5.36 5.63 9.58", "O 9.96 1.45 9.45", "O 5.26 2.78 9.44", "O 2.76 2.84 9.37", "O 5.14 8.43 9.27", "O 3.57 9.94 7.75", "O 3.57 4.33 7.44"], "others": ["As 4.75 2.75 13.02", "As 5.17 8.81 12.63", "As 1.35 2.46 12.30", "Ga 6.31 0.13 11.50", "As 1.49 8.06 11.39", "Ga 6.10 5.53 11.32", "Ga 0.90 11.07 10.35", "As 9.23 5.75 10.35", "As 9.28 0.15 10.34", "Ga 1.07 5.22 10.30", "Ga 3.77 1.49 10.16", "Ga 4.08 7.03 10.11", "Ga 4.03 9.98 9.76", "Ga 4.07 4.28 9.25", "As 6.70 2.19 8.62", "As 6.70 7.92 8.60", "As 8.09 4.28 8.33", "As 8.06 10.00 8.32", "As 11.95 9.98 8.31", "As 0.04 4.27 8.26", "Ga 9.97 8.45 8.24", "Ga 10.03 2.79 8.17", "Ga 2.06 8.80 7.94", "Ga 2.06 3.10 7.69", "Ga 3.94 11.13 6.37", "As 5.93 1.41 6.31", "As 6.01 7.08 6.28", "Ga 11.95 5.68 6.27", "Ga 7.98 5.60 6.26", "Ga 11.91 11.29 6.26", "Ga 7.93 11.27 6.24", "As 1.99 7.10 6.22", "Ga 3.96 5.65 6.21", "As 9.97 7.08 6.21", "As 9.95 1.42 6.16", "As 1.99 1.33 6.13"]}, "beyond_DFT": {"method": "The RPA is exact exchange and the random-phase approximation's correlation on PBEsol's orbitals, in our DFT code, as single points without spin on the r²SCAN+rVV10 structures, and rSE adds renormalised single excitations. The slabs have one shifted k-point, or 2×2 where that needed a large correction, and 10 Å or more of vacuum, and the response a cutoff of 200 eV, with our DFT code's own corrections for the mesh and that cutoff. A 2×2 mesh moved three such energies by at most 2%, and six with large corrections by 1 to 22% (about 0.02 eV at most). 400 eV moved three on Si(100) by about 1%. These values haven't been checked against measurements.", "k_mesh": "1×1", "reaction": "H₂O(g) → O(surface) + H₂(g)", "mean_from_the_starting_surface_eV": {"RPA": 0.03, "RPA+rSE": -0.32}}, "run_times": ["r²SCAN+rVV10 relaxation of the starting surface in our DFT code, with other functionals' single points (60 atoms): 781 s on 16 vCPUs (AMD EPYC).", "r²SCAN+rVV10 relaxations of a gas in our DFT code, with other functionals' single points, 7 runs (1 to 3 atoms): 29 to 1,024 s each on 8 vCPUs (AMD EPYC, Intel Xeon).", "relaxations with the treatment undone, on the learned potential PET-MAD-S (1.6): 18 s on 16 vCPUs (AMD EPYC).", "r²SCAN+rVV10 relaxations of the surfaces that products leave behind, in our DFT code, with other functionals' single points (59 atoms): 2,454 s on 16 vCPUs (AMD EPYC).", "HSE06 single points in our DFT code, from r²SCAN+rVV10's states (60 atoms): 89 s on one H200.", "basin hopping on the learned potentials PET-MAD-XS and PET-MAD-S (1.6), 3 runs (84 atoms): 2,030 to 2,792 s each on 16 vCPUs (AMD EPYC).", "random changes to structures, with no calculation, 2 runs: 4 to 5 s each on 4 vCPUs (Intel Xeon).", "relaxations with a learned potential, and not DFT, 5 runs (84 atoms): 1 to 15 s each on one shared H100.", "r²SCAN+rVV10 relaxations of a coverage's candidates in our DFT code, with other functionals' single points (84 atoms): 8,565 s on 16 vCPUs (Intel Xeon).", "r²SCAN+rVV10 relaxations of the surfaces that products leave behind, in our DFT code, with other functionals' single points (82 atoms): 10,653 s on 32 vCPUs (Intel Xeon).", "HSE06 single points in our DFT code, from r²SCAN+rVV10's states (82 atoms): 209 s on one H100.", "the RPA on PBEsol's orbitals, in our DFT code, 4 runs (2 to 84 atoms): 11 to 69 s each on one H100."]}